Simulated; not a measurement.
{"series": "Guests making the same hops into vacancies of amorphous Ta₅₀N₃₂O₁₈, in which only the guest changes", "guest": "Si", "host": "amorphous Ta₅₀N₃₂O₁₈", "what": "One Si atom on a site of Ta, hopping into a vacancy of that site's element beside it. A real glass needn't diffuse by vacancies, which can close up, above all when it's warm.", "method": "Plane-wave PAW DFT in our DFT code, in neutral cells at the host's own lattice, with a Gaussian smearing of 0.1 eV and no vibrational terms. r²SCAN relaxed the atoms to about 0.025 eV/Å, and ran climbing-image elastic bands to 0.06, at the one k-point (¼, ¼, ¼) and without the program's default test that a top has only one unstable direction. Its energies are single points with a search for lower electronic states, on a shifted 2×2×2 mesh, with a smooth cutoff centred on 540 eV, and are extrapolated to no smearing. PBEsol and RPBE have the same structures, scaled to the host's volume in that functional, with no relaxation or search of their own, so a very low barrier can come out negative. They start from r²SCAN's state, or for a foreign guest from V to Ni afresh, with a moment on it.", "search": "The learned potential PET-MAD-S 1.6 tried 24 random vacancies, each with up to three of its nearest like atoms. 22 stayed open at both ends of a hop with a barrier, and each took its easiest such hop. r²SCAN ran 12 of them for the host's own atom, and these are among those that it confirmed. So they aren't a fair sample of all its sites, and probably favour that atom over a guest. A guest starts from that atom's band. The potential also relaxed three bowed paths for it, and r²SCAN ran the lowest that went another way, if that was about as low. Other neighbours' hops, and the vacancy's way back round the guest, weren't tried.", "definitions": "The substitution energy is that of exchanging a host atom for the guest, with both elements as reservoirs. It and the binding count from any lower state to which the host relaxed once its atom was put back (host_settled_by_eV). A vacancy's formation energy is against its own element too. The binding is positive where the guest makes the vacancy cheaper to form. The barrier is the path's top over its start. The activation over the host's own atom is the guest's barrier, less that atom's on the same hop and less the binding. An element's reference is its crystal, relaxed in each functional: diamond-type Si; body-centred cubic Ta. A rate is (kT/h) exp(−barrier/kT), with that prefactor assumed, for a guest that is already at the start. It ignores the hop back, and so is no rate of diffusion. Neighbours lie within 0.45 Å of the sum of the two covalent radii. Charges and volumes are Bader's, and are null where the program warned of unstable basins at or beside the guest, and for Be, whose charges proved erratic. Moments are Hirshfeld's, and in a host that is otherwise no magnet a small one on the cell alone may be an artefact. atoms_near lists those within 3.6 Å of the guest, by their x, y and z from it in Å. band is at the one k-point, and gives each image's distance of the guest from its start in Å, and its energy in eV. Of the other bands, an unfinished one was usually stopped as too high, so its top is no saddle, and one to no well ends under 0.05 eV below its top. band's_warnings are the program's own codes. estimated_change_at_a_relaxed_volume_eV comes from the pressures and the bulk modulus, and isn't included in any value.", "lab_check": "This sort of host hasn't been checked. In metallic glasses, changes between guests in the main method's mean activation over the host's own atom missed those in measured activation energies of diffusion by 105% of their size.", "known_errors": "Sites differ, and one guest's barriers in one host scatter by a median 60% of their mean. A missed path leaves a barrier too high. Twice as many bowed paths from another seed moved 48 barriers by a mean of 0.000 eV (0.0% of their mean size). Going from the one k-point to the mesh moved 1309 barriers of voids and vacancies by a mean of 0.05 eV (5% of their mean size), and a 3×3×3 mesh then moved 16 voids' barriers by a mean of 0.02 eV (1% of their mean size). VASP's r²SCAN, on the same structures, differed from 23 barriers by a mean of 0.005 eV (0.5% of their mean size). The test of a top's order left 13 voids' barriers unchanged, 12 of them in metallic glasses. Three more, in trial cells of nitrides, gave no comparison, as the repeat found a lower start. No larger cell was tried.", "the_host": {"cells": "3 periodic cells with no surface, chosen from four or five for a low energy and no strong Bragg peak, though so small a cell can be partly ordered or demixed. Learned potentials quenched them from the melt (NEP89, under 1 GPa, at about 100 and 600 K/ps; PET-MAD-S 1.6 at about 300 K/ps), with springs to keep hot anions from pairing. The learned PET-MAD-S 1.6 annealed each briefly and kept whichever of 410 or more local disturbances, swaps of unlike atoms among them, lowered it, and r²SCAN relaxed it to about zero stress. Such a glass can still settle further, and a deposited film can be more porous, less pure or crystalline.", "atoms_in_a_cell": {"N": 36, "O": 20, "Ta": 56}, "in_r²SCAN_without_spin": {"density_g_cm3": 13.16, "one_cell's_rough_bulk_modulus_GPa": 230, "states_at_the_Fermi_level_per_eV_and_atom": 0.28, "mean_Bader_charges_e": {"N": -1.71, "O": -1.29, "Ta": 1.56}}}, "over_the_hops": {"on_Ta_sites": {"substitution_energy_eV": {"count": 4, "mean": {"PBEsol": 1.29, "RPBE": 1.23}, "r²SCAN's_range": [0.71], "r²SCAN's_standard_error": 0.41, "methods'_agreement_beyond_0.05_eV": {"on_each_member's_sign": {"agree": 4, "disagree": 0}, "on_each_pair's_order": {"agree": 5, "disagree": 0, "too_close_to_tell": 1}}}, "binding_to_the_vacancy_eV": {"count": 2, "mean": {"PBEsol": 0.19, "RPBE": 0.08}, "r²SCAN's_range": [0.1], "r²SCAN's_standard_error": 0.24, "methods'_agreement_beyond_0.05_eV": {"on_each_member's_sign": {"agree": 1, "disagree": 1}, "on_each_pair's_order": {"agree": 1, "disagree": 0}}}, "barrier_eV": {"count": 4, "mean": {"r²SCAN": 1.41, "PBEsol": 1.31, "RPBE": 1.27}, "r²SCAN's_range": [0.95, 2.28], "r²SCAN's_standard_error": 0.3, "methods'_agreement_beyond_0.05_eV": {"on_each_member's_sign": {"agree": 4, "disagree": 0}, "on_each_pair's_order": {"agree": 6, "disagree": 0}}}, "activation_over_the_host's_own_atom_eV": {"count": 2, "mean": {"PBEsol": -0.97, "RPBE": -0.78}, "r²SCAN's_range": [-0.54], "r²SCAN's_standard_error": 0.52, "methods'_agreement_beyond_0.05_eV": {"on_each_member's_sign": {"agree": 2, "disagree": 0}, "on_each_pair's_order": {"agree": 1, "disagree": 0}}}}}, "hops": [{"hop": 1, "cell": 1, "between_sites_of": "Ta", "doubts": ["Some of these results are doubtful; see the notes after them."], "barrier_eV": {"r²SCAN": 1.1, "PBEsol": 1.1, "RPBE": 0.97}, "substitution_energy_eV": {"PBEsol": 2.0, "RPBE": 1.97}, "binding_to_the_vacancy_eV": {"PBEsol": 0.33, "RPBE": 0.45}, "activation_over_the_host's_own_atom_eV": {"PBEsol": -1.37, "RPBE": -1.28}, "barrier_of_the_host's_own_atom_eV": {"r²SCAN": 2.1, "PBEsol": 2.14, "RPBE": 1.8}, "vacancy's_formation_energy_with_no_guest_eV": {"r²SCAN": 0.29, "PBEsol": 0.33, "RPBE": -0.15}, "log10_of_the_hop's_rate_per_s": {"100 °C": {"r²SCAN": -2.0, "PBEsol": -2.0, "RPBE": -0.3, "spread": 1.7}, "400 °C": {"r²SCAN": 4.9, "PBEsol": 4.9, "RPBE": 5.9, "spread": 1.0}}, "in_r²SCAN": {"with_no_vacancy": {"distance_from_the_site_Å": 0.5, "neighbours": {"N": {"count": 3, "shortest_Å": 1.83, "mean_Å": 1.88}, "Ta": {"count": 4, "shortest_Å": 2.63, "mean_Å": 2.77}}, "charge_e": 1.73, "volume_Å³": 8.8, "moment_μB": 0.0}, "at_the_start": {"neighbours": {"N": {"count": 3, "shortest_Å": 1.83}, "Ta": {"count": 5, "shortest_Å": 2.64, "mean_Å": 2.89}}, "charge_e": 1.5, "volume_Å³": 9.8, "moment_μB": 0.0}, "at_the_top": {"neighbours": {"N": {"count": 1, "shortest_Å": 1.79, "mean_Å": 1.79}, "O": {"count": 2, "shortest_Å": 1.7, "mean_Å": 1.86}, "Ta": {"count": 4, "shortest_Å": 2.49, "mean_Å": 2.82}}, "charge_e": 2.13, "volume_Å³": 7.3, "moment_μB": 0.0, "atoms_near": "O 0.05 0.95 -1.41; N 0.36 -1.63 -0.63; O 1.84 -0.19 0.82; N -2.17 0.79 -0.21; O 0.70 2.12 0.77; Ta 0.50 0.54 2.38; N -0.31 -1.61 2.16; Ta -0.24 -0.73 -2.60; Ta 1.41 -2.46 1.02; Ta -1.56 2.46 1.01; O 1.99 -0.55 -2.39; N -1.36 1.08 2.80; Ta -1.98 1.72 -2.01; N -2.32 -2.58 0.19; Ta 0.91 3.34 -0.91"}, "moving_most_across_the_top": "the guest", "jump_Å": 3.51, "neighbours_left_behind": 7, "other_atoms_that_moved_over_1_Å": ["O 1.0"], "band": [[0.0, 0.0], [0.4, 0.29], [0.6, 0.3], [1.2, 1.13], [1.8, 0.72], [1.8, 0.31], [2.3, 0.45], [2.7, -0.36], [3.2, -0.99], [3.3, -0.71], [3.5, -0.54]], "band's_warnings": ["neb_end_point"], "moved_with_spin": false, "rise_in_the_cell's_pressure_from_start_to_top_GPa": 0.36, "estimated_change_at_a_relaxed_volume_eV": {"barrier": 0.01}}, "notes_on_the_results": {"doubts": ["Between its ends the band dips 0.4 eV below both, so the barrier isn't that of leaving the lowest state on the way."]}}, {"hop": 2, "cell": 1, "between_sites_of": "Ta", "doubts": ["Some of these results are doubtful; see the notes after them."], "barrier_eV": {"r²SCAN": 1.29, "PBEsol": 1.3, "RPBE": 1.18}, "end_over_start_eV": {"r²SCAN": 0.56, "PBEsol": 0.43, "RPBE": 0.53}, "substitution_energy_eV": {"r²SCAN": 0.71, "PBEsol": 0.69, "RPBE": 0.46}, "binding_to_the_vacancy_eV": {"r²SCAN": 0.1, "PBEsol": 0.05, "RPBE": -0.28}, "activation_over_the_host's_own_atom_eV": {"r²SCAN": -0.54, "PBEsol": -0.56, "RPBE": -0.29}, "barrier_of_the_host's_own_atom_eV": {"r²SCAN": 1.73, "PBEsol": 1.81, "RPBE": 1.76}, "vacancy's_formation_energy_with_no_guest_eV": {"r²SCAN": 1.15, "PBEsol": 1.38, "RPBE": 0.66}, "log10_of_the_hop's_rate_per_s": {"100 °C": {"r²SCAN": -4.6, "PBEsol": -4.7, "RPBE": -3.1, "spread": 1.6}, "400 °C": {"r²SCAN": 3.5, "PBEsol": 3.4, "RPBE": 4.3, "spread": 0.9}}, "in_r²SCAN": {"with_no_vacancy": {"distance_from_the_site_Å": 0.5, "neighbours": {"Ta": {"count": 8, "shortest_Å": 2.6, "mean_Å": 2.81}}, "charge_e": -0.76, "volume_Å³": 17.5, "moment_μB": 0.0}, "at_the_start": {"neighbours": {"N": {"count": 2, "shortest_Å": 1.79, "mean_Å": 1.8}, "Ta": {"count": 8, "shortest_Å": 2.76, "mean_Å": 2.98}}, "charge_e": 1.02, "volume_Å³": 12.9, "moment_μB": 0.0, "atoms_near": "N -1.61 0.49 0.62; N 1.34 1.21 0.00; Ta -0.44 -0.38 -2.70; Ta 0.50 2.12 -1.80; Ta 2.21 0.38 1.77; Ta -2.54 -1.34 -0.09; N -1.40 -2.27 1.48; Ta -2.42 1.40 -1.34; Ta 2.88 0.14 -1.16; Ta -0.45 -3.07 -0.25; Ta -1.59 -0.51 2.69; N -2.44 -0.65 -2.00; N -0.08 -2.35 -2.35; Ta 2.51 -2.21 0.90; N -1.10 3.18 -0.86"}, "at_the_top": {"neighbours": {"N": {"count": 2, "shortest_Å": 1.73, "mean_Å": 1.74}, "Ta": {"count": 4, "shortest_Å": 2.62, "mean_Å": 2.99}}, "volume_Å³": 13.5, "moment_μB": 0.0, "atoms_near": "N 1.05 0.95 -0.99; N -1.74 0.06 -0.20; Ta 2.23 -0.44 1.30; Ta -1.87 -1.09 1.87; N -1.46 -2.76 0.59; Ta 0.21 1.77 -2.70; Ta 2.58 -0.24 -1.97; Ta -2.68 -1.81 -0.95; Ta 0.57 0.23 3.41; N 0.52 3.42 0.46; N -1.37 2.76 -1.71; Ta -2.66 0.94 -2.19"}, "moving_most_across_the_top": "the guest", "at_the_end": {"neighbours": {"N": {"count": 1, "shortest_Å": 1.82, "mean_Å": 1.82}, "Ta": {"count": 6, "shortest_Å": 2.56, "mean_Å": 2.76}}, "charge_e": 0.17, "volume_Å³": 15.1, "moment_μB": 0.0}, "jump_Å": 2.19, "neighbours_left_behind": 7, "other_atoms_that_moved_over_1_Å": [], "band": [[0.0, 0.0], [0.0, 0.06], [0.1, 0.24], [0.2, 0.49], [0.6, 1.02], [1.0, 1.24], [1.5, 1.05], [1.7, 0.8], [1.9, 0.6], [2.0, 0.55], [2.2, 0.45]], "moved_with_spin": false, "rise_in_the_cell's_pressure_from_start_to_top_GPa": 0.92, "estimated_change_at_a_relaxed_volume_eV": {"barrier": 0.02}}, "notes_on_the_results": {"doubts": ["At the end, the guest lies over 1 Å from its place in the hop of the host's own atom."]}}, {"hop": 3, "cell": 2, "between_sites_of": "Ta", "no_binding": "The guest's places with and without the vacancy are 1.3 Å apart, so the difference between two sites might count as binding.", "barrier_eV": {"r²SCAN": 0.95, "PBEsol": 0.88, "RPBE": 0.84}, "end_over_start_eV": {"r²SCAN": 0.72, "PBEsol": 0.71, "RPBE": 0.65}, "substitution_energy_eV": {"r²SCAN": 0.75, "PBEsol": 0.71, "RPBE": 0.78}, "barrier_of_the_host's_own_atom_eV": {"r²SCAN": 0.73, "PBEsol": 0.62, "RPBE": 0.75}, "vacancy's_formation_energy_with_no_guest_eV": {"r²SCAN": 0.76, "PBEsol": 0.92, "RPBE": 0.44}, "log10_of_the_hop's_rate_per_s": {"100 °C": {"r²SCAN": 0.1, "PBEsol": 1.0, "RPBE": 1.5, "spread": 1.4}, "400 °C": {"r²SCAN": 6.0, "PBEsol": 6.5, "RPBE": 6.9, "spread": 0.9}}, "in_r²SCAN": {"with_no_vacancy": {"distance_from_the_site_Å": 0.5, "neighbours": {"N": {"count": 2, "shortest_Å": 1.75, "mean_Å": 1.77}, "O": {"count": 1, "shortest_Å": 1.75, "mean_Å": 1.75}, "Ta": {"count": 6, "shortest_Å": 2.52, "mean_Å": 2.87}}, "charge_e": 1.93, "volume_Å³": 7.6, "moment_μB": 0.0}, "at_the_start": {"neighbours": {"N": {"count": 3, "shortest_Å": 1.78, "mean_Å": 1.8}, "Ta": {"count": 4, "shortest_Å": 2.76, "mean_Å": 2.89}}, "charge_e": 2.02, "volume_Å³": 8.9, "moment_μB": 0.0, "atoms_near": "N 0.06 0.18 1.77; N -1.37 -1.10 -0.38; N 1.69 -0.65 0.01; Ta 2.38 1.40 -0.20; Ta -1.78 -0.24 -2.19; O 1.79 0.79 -2.20; Ta 1.84 -1.04 2.07; Ta 0.11 1.97 -2.26; O 0.53 -3.05 -0.23; Ta 1.12 1.86 2.56; O -2.81 1.81 0.41; O 0.23 -2.12 2.80; N -1.24 3.18 -0.91; Ta -0.57 -2.89 -1.96; Ta 2.36 -2.51 -0.90; Ta -3.01 -1.88 0.49; Ta 0.48 3.54 0.26"}, "at_the_top": {"neighbours": {"N": {"count": 2, "shortest_Å": 1.75, "mean_Å": 1.76}, "Ta": {"count": 3, "shortest_Å": 2.74, "mean_Å": 2.88}}, "charge_e": 1.67, "volume_Å³": 9.9, "moment_μB": 0.0}, "moving_most_across_the_top": "the guest", "at_the_end": {"neighbours": {"N": {"count": 2, "shortest_Å": 1.78, "mean_Å": 1.79}, "O": {"count": 1, "shortest_Å": 1.78, "mean_Å": 1.78}, "Ta": {"count": 3, "shortest_Å": 2.74, "mean_Å": 2.95}}, "charge_e": 1.93, "volume_Å³": 8.8, "moment_μB": 0.0}, "jump_Å": 1.07, "neighbours_left_behind": 3, "other_atoms_that_moved_over_1_Å": [], "band": [[0.0, 0.0], [0.1, 0.04], [0.3, 0.33], [0.5, 0.74], [0.7, 0.94], [0.9, 0.8], [1.1, 0.68]], "moved_with_spin": false, "rise_in_the_cell's_pressure_from_start_to_top_GPa": -0.02, "estimated_change_at_a_relaxed_volume_eV": {"barrier": 0.0}}}, {"hop": 4, "cell": 3, "between_sites_of": "Ta", "no_binding": "The guest's places with and without the vacancy are 1.6 Å apart, so the difference between two sites might count as binding.", "doubts": ["Some of these results are doubtful; see the notes after them."], "barrier_eV": {"r²SCAN": 2.28, "PBEsol": 1.96, "RPBE": 2.09}, "end_over_start_eV": {"r²SCAN": 1.87, "PBEsol": 1.6, "RPBE": 1.74}, "substitution_energy_eV": {"PBEsol": 1.78, "RPBE": 1.7}, "barrier_of_the_host's_own_atom_eV": {"r²SCAN": 1.41, "PBEsol": 1.34, "RPBE": 1.49}, "vacancy's_formation_energy_with_no_guest_eV": {"r²SCAN": -0.07, "PBEsol": 0.82, "RPBE": -0.15}, "log10_of_the_hop's_rate_per_s": {"100 °C": {"r²SCAN": -18.0, "PBEsol": -13.6, "RPBE": -15.4, "spread": 4.4}, "400 °C": {"r²SCAN": -4.0, "PBEsol": -1.5, "RPBE": -2.5, "spread": 2.5}}, "in_r²SCAN": {"with_no_vacancy": {"distance_from_the_site_Å": 0.5, "neighbours": {"N": {"count": 3, "shortest_Å": 1.8, "mean_Å": 1.91}, "Ta": {"count": 7, "shortest_Å": 2.57, "mean_Å": 2.73}}, "charge_e": 1.17, "volume_Å³": 9.3, "moment_μB": 0.0}, "at_the_start": {"neighbours": {"N": {"count": 1, "shortest_Å": 1.76, "mean_Å": 1.76}, "O": {"count": 1, "shortest_Å": 1.72, "mean_Å": 1.72}, "Ta": {"count": 6, "shortest_Å": 2.65, "mean_Å": 2.86}}, "charge_e": 1.08, "volume_Å³": 11.7, "moment_μB": 0.0}, "at_the_top": {"neighbours": {"N": {"count": 1, "shortest_Å": 1.71, "mean_Å": 1.71}, "O": {"count": 1, "shortest_Å": 1.66, "mean_Å": 1.66}, "Ta": {"count": 5, "shortest_Å": 2.68, "mean_Å": 3.03}}, "charge_e": 1.88, "volume_Å³": 9.8, "moment_μB": 0.0, "cell's_moment_μB": 0.2, "atoms_near": "O -0.20 -1.37 0.93; N 0.54 1.30 0.96; N -1.49 -0.86 -1.62; N 2.53 -0.60 0.05; Ta 0.26 2.50 -0.92; N 1.24 -0.72 -2.56; Ta -0.44 0.55 -2.89; O 2.14 1.93 -0.92; Ta 2.69 1.14 1.12; Ta -1.88 -2.51 -0.51; Ta 2.04 -2.07 1.36; Ta 0.10 1.77 2.86; N -1.58 2.13 -2.11; Ta -0.18 -2.26 -2.61; Ta -3.42 -0.03 -0.85; Ta -0.41 -1.44 3.24; N -1.26 3.35 0.26"}, "moving_most_across_the_top": "the guest", "at_the_end": {"neighbours": {"N": {"count": 2, "shortest_Å": 1.73, "mean_Å": 1.79}, "O": {"count": 1, "shortest_Å": 1.69, "mean_Å": 1.69}, "Ta": {"count": 4, "shortest_Å": 2.75, "mean_Å": 2.88}}, "charge_e": 2.22, "volume_Å³": 7.6, "moment_μB": 0.0}, "jump_Å": 1.65, "neighbours_left_behind": 5, "other_atoms_that_moved_over_1_Å": [], "band": [[0.0, 0.0], [0.0, 0.01], [0.0, 0.04], [0.1, 0.19], [0.4, 0.62], [0.8, 1.21], [1.0, 1.8], [1.3, 2.2], [1.4, 2.06], [1.6, 1.84], [1.6, 1.76]], "moved_with_spin": false, "rise_in_the_cell's_pressure_from_start_to_top_GPa": 0.17, "estimated_change_at_a_relaxed_volume_eV": {"barrier": 0.01}}, "notes_on_the_results": {"doubts": ["At the start, a host atom lies over 1 Å from its place in the hop of the host's own atom."]}}], "run_times": ["r²SCAN relaxations and elastic bands in our DFT code, for a hop into a vacancy, 4 runs (111 atoms): 40 to 63 s each on one H200.", "searches for lower electronic states, and single points in r²SCAN, PBEsol and RPBE, in our DFT code, 6 runs (111 to 112 atoms): 53 to 161 s each on one H200.", "a search for paths on the learned potential PET-MAD-S 1.6, 4 runs (111 atoms): 46 to 571 s each on 4 vCPUs (AMD EPYC).", "r²SCAN relaxations and elastic bands in our DFT code, for a hop into a vacancy, 4 runs (111 atoms): 1,433 to 4,567 s each on 16 vCPUs (AMD EPYC 9755, Intel Xeon).", "searches for lower electronic states, and single points in r²SCAN, PBEsol and RPBE, in our DFT code, 8 runs (111 to 112 atoms): 1,863 to 15,221 s each on 16 vCPUs (AMD EPYC, AMD EPYC 9755, Intel Xeon, Intel Xeon 6975P-C).", "r²SCAN relaxations in our DFT code, of a guest on the host's site, 4 runs (112 atoms): 231 to 528 s each on 8 vCPUs (AMD EPYC, Intel Xeon).", "r²SCAN relaxation of an element's crystal in our DFT code, 2 runs (1 to 2 atoms): 8 to 19 s each on 8 vCPUs (AMD EPYC).", "PBEsol relaxation of an element's crystal in our DFT code, 2 runs (1 to 2 atoms): 13 to 14 s each on 8 vCPUs (AMD EPYC).", "RPBE relaxation of an element's crystal in our DFT code, 2 runs (1 to 2 atoms): 13 to 14 s each on 8 vCPUs (AMD EPYC).", "searches for lower electronic states, and single points in r²SCAN, PBEsol and RPBE, in our DFT code (112 atoms): 52 s on one H100."]}